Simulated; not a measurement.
{"formula": "Cs6SnCl8", "space_group": "R-3", "property": "electric field gradients and quadrupole couplings", "method": {"name": "r²SCAN+rVV10", "program": "dft", "known_error": "In our tests on 74 crystals, 83 quadrupole couplings of various elements lay typically 10% from the measured ones, and within 25% four times in five, though small ones can be far off."}, "notes": ["The gradients are for atoms at rest. Vzz is the tensor's principal value of largest size. A coupling is the size of eQVzz/h, for the isotope's tabulated quadrupole moment Q (Stone, IAEA, INDC(NDS)-0833, 2021). A site's number counts its element's sites in the structure's order.", "Spin–orbit coupling is left out, which can move the gradients at and beside Sn. In our tests it moved some heavy elements' by next to nothing, and Bi's in Bi₂Se₃ by over half.", "The remaining notes are on the crystal's structure and ground state.", "The gap of a halide in r²SCAN+rVV10 is typically 25 to 35% too narrow, by our tests.", "With spin–orbit coupling a gap in r²SCAN+rVV10 is usually too narrow, so it needn't be nearer the real one than the gap without."], "structure": {"cell": {"a": 9.893, "c": 19.935}, "sites": [["Cs", "18f", 0.0174, 0.4083, 0.9171], ["Sn", "3a", 0, 0, 0], ["Cl", "6c", 0, 0, 0.3444], ["Cl", "18f", 0.0082, 0.2437, 0.0803]], "relaxed_in": "r²SCAN+rVV10", "starting_structure": "a calculated one from the Alexandria database"}, "values": {"sites": {"Cs": {"Vzz_1e21_V_per_m2": 3.48, "asymmetry": 0.48, "isotope": "133Cs", "quadrupole_coupling_size_MHz": 0.289, "highest_NQR_line_MHz": 0.06}, "Sn": {"Vzz_1e21_V_per_m2": 1.01, "asymmetry": 0.0}, "Cl1": {"Vzz_1e21_V_per_m2": 0.74, "asymmetry": 0.0, "Vzz_axis": "along c", "isotope": "35Cl", "quadrupole_coupling_size_MHz": 1.46, "highest_NQR_line_MHz": 0.728}, "Cl2": {"Vzz_1e21_V_per_m2": 5.48, "asymmetry": 0.13, "Vzz_axis": "towards a neighbouring Sn", "isotope": "35Cl", "quadrupole_coupling_size_MHz": 10.8, "highest_NQR_line_MHz": 5.43}}}, "ground_state": {"method": "r²SCAN+rVV10", "program": "dft", "energy_above_hull_meV_per_atom": 39, "magnetic_order": "none"}, "notes_on_the_results": {"notes": ["By Löwdin's projections, Cl1's p orbital along the axis of Vzz holds 1.84 electrons, and the two across it 1.82 each on average; Cl2's p orbital along the axis of Vzz holds 1.75 electrons, and the two across it 1.85 each on average. These counts move charge from anions to cations, so they compare only between sites with like neighbours, and to about 0.03 electron. In our tests an imbalance of under 0.2 electron followed the gradient poorly."]}, "run_times": {"this_property": ["r²SCAN+rVV10 single point with electric field gradients (15 atoms, 80 k-points): 11 s on 16 vCPUs (Intel Xeon).", "r²SCAN+rVV10 single point (15 atoms, 80 k-points): 18 s on 16 vCPUs (Intel Xeon).", "Together these used 7.7 vCPU-minutes."]}}